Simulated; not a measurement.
{"formula": "V2MoIn", "space_group": "P4/mmm", "property": "Bader charges", "method": {"name": "r²SCAN, with Bader's analysis of the density", "program": "our DFT code", "known_error": "In our tests on over 100 crystals, our DFT code's and VASP's mean charges of an element differed by 0.01 e in the median, and by about 0.3 e at most, in perchlorates, where our DFT code's match a calculation with all the electrons."}, "notes": ["A Bader charge is not an oxidation state: in a salt it's usually smaller, and in an alloy it also counts how the atoms share the space.", "Our own script averages the atoms' charges, and gives any maximum of the density on a bond between two like atoms of a non-metal or metalloid to those atoms.", "Electrons between the atoms, as in an electride, count as an atom's unless the density has a maximum there.", "The remaining notes are on the crystal's structure and ground state.", "r²SCAN can give a metal moments that are too large, or that the real one lacks, and can choose the wrong order."], "structure": {"cell": {"a": 3.226, "c": 6.145}, "sites": [["V", "2g", 0, 0, 0.2144], ["Mo", "1c", 0.5, 0.5, 0], ["In", "1d", 0.5, 0.5, 0.5]], "relaxed_in": "r²SCAN", "starting_structure": "a calculated one from the Alexandria database"}, "values": {"mean_charges_e": {"V": 0.59, "Mo": -0.62, "In": -0.57}, "mean_basin_volumes_Å3": {"V": 12.1, "Mo": 18.4, "In": 21.3}}, "ground_state": {"method": "r²SCAN", "program": "our DFT code", "energy_above_hull_meV_per_atom": 67, "magnetic_order": "antiferromagnetic"}, "run_times": {"this_property": ["Our DFT code, r²SCAN single point with Bader charges (8 atoms, 1,734 k-points, spin-polarised): 26 s on 16 vCPUs (Intel Xeon)."]}}